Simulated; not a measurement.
{"formula": "Co2Te3O8", "space_group": "C2/c", "property": "relaxed structure and formation energy", "method": {"name": "r²SCAN+U (U = 2.3 eV on Co)", "program": "our DFT code", "known_error": "On oxides and halides with a U in our tests, it missed measured formation enthalpies by 0.03 eV per atom and volumes by 1% on average. Its competing phases and elements may have used one too. Put on one zero, their energies agreed within 0.13 meV per atom in nine of ten, but about one magnetic run in fifty ended in another state."}, "notes": ["A learned potential took the relaxation's first steps, and DFT finished it. No distortion of lower symmetry was looked for, except any that an order of spins or orbitals brings, so the crystal may be unstable against one.", "The values with spin–orbit coupling rest on a further run, with no atom moved and the spins started along c. All the others leave it out. In our tests on six compounds, our DFT code and VASP differed by 0.01 eV per atom on average in the coupling's effect on the formation energy.", "The hull is built from a list of measured and predicted phases of these elements, in the same method. Most of those were relaxed by a learned potential and then loosely by DFT, which in a few left the potential's cell as it was.", "The energies of the metals with a U, and of O₂, F₂ and Cl₂, each have a shift that is fitted to measured formation enthalpies.", "A label such as Te1 counts that element's sites, in the structure's order.", "The formation energy is relative to Co's fitted energy, trigonal Te and O₂'s fitted energy.", "Our list of phases has no other structure of this formula, so none was compared.", "Its gap is called direct or indirect in the zone of the magnetic cell, which is twice as large as the crystal's primitive cell and folds its bands.", "In our tests on oxides, the gap in r²SCAN with a U missed measured ones by 0.5 eV on average, and was about as often too wide as too narrow.", "r²SCAN+U can choose the wrong magnetic order, or give one to a crystal that really has none."], "caution": "Some of these results are doubtful; see the notes after them.", "values": {"formation_energy_eV_per_atom": -1.256, "energy_above_hull_meV_per_atom": 0, "band_gap_eV": 3.23, "gap_is_direct": true, "least_direct_gap_eV": 3.23, "density_g_per_cm3": 5.46, "volume_Å3_per_atom": 14.71, "magnetic_order": "antiferromagnetic", "kind_of_order_is_decided_in_this_method": true, "net_moment_μB_per_formula_unit": 0.0, "formation_energy_with_spin_orbit_eV_per_atom": -1.244, "band_gap_with_spin_orbit_eV": 3.22, "dimensions_of_bonding": 3, "is_polar": false, "nearest_neighbours_Å": {"Te–O": 1.88, "Co–O": 2.03}, "neighbours": {"Co": "6 O at 2.03 to 2.32 Å [CoO₆ octahedron, uneven bonds, angles 72 to 105°]", "Te1": "4 O (2 at 1.88 and 2 at 2.09 Å)", "Te2": "4 O (3 at 1.89 to 1.95 and 1 at 2.34 Å)", "O1": "1 Te at 1.88 Å and 1 Co at 2.03 Å (Te–O–Co 127°)", "O2": "2 Te at 1.95 and 2.09 Å and 1 Co at 2.21 Å", "O3": "1 Te at 1.89 Å and 2 Co at 2.05 and 2.06 Å", "O4": "2 Te at 1.93 and 2.34 Å and 2 Co at 2.12 and 2.32 Å"}, "shortest_distances_of_other_pairs_Å": {"Co–Co": 3.45}, "lowest_mixture_of_other_formulas": [{"formula": "CoTe2O5", "space_group": "Pnma", "share_of_atoms": 0.703, "formation_energy_eV_per_atom": -1.223, "structure_is_from": "the Materials Project"}, {"formula": "Co6(TeO4)(TeO3)4", "space_group": "Pnma", "share_of_atoms": 0.297, "formation_energy_eV_per_atom": -1.251}], "energy_above_that_mixture_meV_per_atom": -25}, "measured": ["The measured enthalpy of formation is −1.207 eV per atom, at 298 K, by acid-solution calorimetry, taken here to be of the form with space group C2/c (Majzlan et al., Geochemistry, 2022).", "The measured standard entropy is 24.55 J/(K·mol of atoms), at 298 K, by relaxation calorimetry (Majzlan et al., Geochemistry, 2022).", "A measured enthalpy of formation is usually for about 298 K, and from the elements in their standard states. It includes zero-point motion and the heat that the compound and its elements take up from 0 K, which a calculated formation energy leaves out.", "Measured: formation enthalpy -1514 kJ/mol (powder, 298.15 K, acid-solution calorimetry in 5 N HCl)."], "structure": {"cell": {"a": 12.778, "b": 5.213, "c": 11.626, "beta": 98.92}, "sites": [["Co", "8f", 0.2288, 0.2006, 0.3514], ["Te", "4e", 0, 0.8488, 0.25], ["Te", "8f", 0.1359, 0.1945, 0.0552], ["O", "8f", 0.0793, 0.0737, 0.3559], ["O", "8f", 0.1138, 0.1198, 0.6393], ["O", "8f", 0.1976, 0.3694, 0.1909], ["O", "8f", 0.239, 0.4898, 0.9713]], "relaxed_in": "r²SCAN+U (U = 2.3 eV on Co)", "before_relaxation": {"source": "a calculated one from the Materials Project", "space_group": "C2/c", "cell": {"a": 12.697, "b": 5.166, "c": 11.553, "beta": 98.93}, "sites": [["Co", "8f", 0.2291, 0.2014, 0.3512], ["Te", "4e", 0, 0.8426, 0.25], ["Te", "8f", 0.1347, 0.1966, 0.0541], ["O", "8f", 0.0807, 0.0705, 0.3561], ["O", "8f", 0.1131, 0.1223, 0.638], ["O", "8f", 0.1973, 0.3706, 0.1915], ["O", "8f", 0.2386, 0.4898, 0.9709]]}}, "notes_on_the_results": {"notes": ["Through its 6 O, Co shares edges with 1 Co and 2 Te, and corners with 2 Co (Co–O–Co 123°) and 5 Te. Through its 4 O, Te1 shares corners with 4 Co and 2 Te (Te–O–Te 123°). Through its 4 O, Te2 shares edges with 2 Co and 1 Te, and corners with 3 Co and 1 Te (Te–O–Te 123°).", "The relaxed crystal is itself among the listed phases, one from the Materials Project, and the Materials Project or the COD lists a sample in its space group.", "Occupations of the d shells' natural orbitals, out of 1 for each spin, with U = 2.3 eV on Co: Co, majority 1.00 × 3, 0.99 × 2 and minority 0.99 × 2, 0.11, 0.10, 0.05.", "The electrons with a U may settle in several states, and this is the lowest that a search found in this cell."]}, "run_times": {"relaxation_and_ground_state": ["The learned potential PET-OMat, first guess at the structure, which DFT may not use (26 atoms): 8 s on 4 vCPUs (AMD EPYC).", "Our DFT code, r²SCAN+U single point, 7 runs (26 atoms, 24 k-points): from 14 s (light settings) to 47 s (spin-polarised, light settings) on 4 vCPUs (AMD EPYC), summing to 4.0 min.", "Our DFT code, r²SCAN+U single point, 14 runs (spin-polarised): from 10 s (52 atoms, 8 k-points, light settings) to 62 s (52 atoms, 60 k-points) on 16 vCPUs (AMD EPYC), summing to 6.0 min.", "Our DFT code, r²SCAN+U search for the lowest filling of the orbitals, 2 runs (spin-polarised, light settings): 53 s (52 atoms, 4 k-points) and 5.1 min (26 atoms, 9 k-points) on 4 vCPUs (AMD EPYC).", "Our DFT code, r²SCAN+U relaxation (26 atoms, 24 k-points, spin-polarised, 9 steps): 39 s on 16 vCPUs (AMD EPYC).", "Our DFT code, r²SCAN+U single point with band energies, 4 runs (52 atoms, spin-polarised): from 33 s (8 k-points, bands at 13 k-points) to 1.9 min (60 k-points, bands at 62 k-points) on 16 vCPUs (AMD EPYC), summing to 4.8 min.", "Our DFT code, r²SCAN+U+SOC single point with band energies (52 atoms, 8 k-points, bands at 13 k-points): 10 min on 32 vCPUs (AMD EPYC).", "Together these used 9.2 vCPU-hours."]}}